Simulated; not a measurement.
{"formula": "NbRu3", "space_group": "Pm-3m", "property": "lattice thermal conductivity", "of": {"temperature_K": 600}, "method": {"name": "the phonons' Boltzmann equation with three-phonon, four-phonon and isotope scattering but none by electrons, and wave-like tunnelling between branches, on forces from r²SCAN", "program": "The DFT code, phono3py 4.13 and FourPhonon 1.3, with our own scripts for the force constants", "known_error": "In our test on six metals, against the lattice's part in published calculations that have the electrons' scattering, three came within 15% and three were about 2 to 4 times too high, and four carbides and nitrides that we checked for their high values were 4 to 9 times too high."}, "notes": ["The conductivity is a mean over directions, for the perfect lattice as it is at 0 K, whether or not that survives to this temperature.", "The force constants were fitted to the forces in 72 randomly displaced supercells, without the long-range forces of Born charges, which need a gap.", "In r²SCAN the crystal has no gap, or one of under 0.1 eV. Heat that electrons carry, which is most of a good metal's, is left out, and so is their scattering of phonons. In our test, InAs, InSb and black phosphorus, whose calculated gaps are under 0.1 eV, came within 13% of their measured conductivities. Cu, TiC and θ-TaN came within 15% of the lattice's part in published calculations that have that scattering, but W was 4 times as high. Al was about 2 to 3.5 times as high as published even without it.", "The strongest bonds set the cubic forces' share, which says little of a loosely held atom.", "The carriers' medians are weighted by the heat that each mode carries, and that of the free path needn't be the product of the other two. These medians follow whichever modes still carry the heat, so more scattering can raise them.", "Branches are counted from the lowest at each wavevector.", "The phonons' mesh has 3,375 wavevectors, and a listed mode's share of the heat is that of all its equivalent wavevectors together. The modes nearest Γ also stand for the longer waves that the mesh misses, so their shares, and those of the lowest frequencies, depend on the mesh. The four-phonon rates are sampled at random, so the lifetime and share of a mode that is scattered mostly that way can be far off.", "Tunnelling between branches is in the conductivity, and is left out of the shares of the heat and of the medians. Tunnelling isn't calculated again for any figure in grains, with one isotope or without four-phonon scattering.", "The grains' walls are taken to scatter every phonon.", "The heat capacity and the diffusivity too are the vibrations' alone.", "The supercells' electrons are smeared by 0.2 eV, which weakens any anomaly that comes from the Fermi surface.", "Wavevectors q are in the reciprocal axes of the conventional cell."], "values": {"conductivity_W_per_m_K": 9.5, "isotopically_pure_conductivity_W_per_m_K": 10, "conductivity_in_100_nm_grains_W_per_m_K": 7.6, "lattice_thermal_diffusivity_mm2_per_s": 3.4, "isochoric_heat_capacity_MJ_per_m3_K": 2.82, "heat_carriers": {"median_free_path_nm": 12, "median_speed_km_per_s": 2.5, "median_lifetime_ps": 5.4, "percent_of_heat_capacity_that_carries_half_the_heat": 5.5}, "frequency_below_which_heat_is_carried_cm-1": {"50%": 129, "90%": 169}, "percent_of_heat_by_frequency_cm-1": {"0 to 40": 13, "40 to 60": 4, "60 to 80": 5, "80 to 100": 7, "100 to 120": 12, "120 to 140": 22, "140 to 160": 18, "160 to 180": 15, "over 180": 4}, "percent_of_heat_by_branch": {"1": 14, "2": 10, "3": 26, "4": 7, "5": 12, "6": 8, "7 to 12": 22}, "modes_that_carry_the_most_heat": [{"branch": 3, "at": "q = (1/15, 0, 0)", "equivalent_wavevectors": 6, "frequency_cm-1": 34, "speed_km_per_s": 5.8, "lifetime_ps": 78, "percent_of_heat": 6.7}, {"branch": 3, "at": "q = (1/5, 2/15, 1/15)", "equivalent_wavevectors": 48, "frequency_cm-1": 131, "speed_km_per_s": 5.1, "lifetime_ps": 9.1, "percent_of_heat": 3.0}, {"branch": 1, "at": "q = (1/15, 1/15, 0)", "equivalent_wavevectors": 12, "frequency_cm-1": 22, "speed_km_per_s": 2.6, "lifetime_ps": 75, "percent_of_heat": 2.2}, {"branch": 6, "at": "q = (4/15, 2/15, 1/15)", "equivalent_wavevectors": 48, "frequency_cm-1": 151, "speed_km_per_s": 4.4, "lifetime_ps": 5.6, "percent_of_heat": 1.4}, {"branch": 3, "at": "q = (2/15, 1/15, 0)", "equivalent_wavevectors": 24, "frequency_cm-1": 80, "speed_km_per_s": 6.0, "lifetime_ps": 5.4, "percent_of_heat": 1.3}, {"branch": 3, "at": "q = (1/5, 2/15, 0)", "equivalent_wavevectors": 24, "frequency_cm-1": 125, "speed_km_per_s": 5.1, "lifetime_ps": 7.6, "percent_of_heat": 1.3}, {"branch": 3, "at": "q = (1/15, 1/15, 0)", "equivalent_wavevectors": 12, "frequency_cm-1": 52, "speed_km_per_s": 6.3, "lifetime_ps": 7.3, "percent_of_heat": 1.3}, {"branch": 3, "at": "q = (2/15, 1/15, 1/15)", "equivalent_wavevectors": 24, "frequency_cm-1": 90, "speed_km_per_s": 6.1, "lifetime_ps": 4.3, "percent_of_heat": 1.1}], "heat_capacity_weighted_anharmonic_linewidth_percent_of_frequency": 1.4, "cubic_forces_at_classical_thermal_displacements_percent_of_harmonic": 23, "four_phonon_percent_of_heat_carrying_phonons_scattering": 32, "tunnelling_percent_of_conductivity": 3}, "structure": {"cell": {"a": 3.872}, "sites": [["Nb", "1a", 0, 0, 0], ["Ru", "3c", 0, 0.5, 0.5]], "relaxed_in": "r²SCAN", "starting_structure": "a calculated one from the Materials Project"}, "ground_state": {"method": "r²SCAN", "program": "dft", "energy_above_hull_meV_per_atom": 25, "magnetic_order": "none"}, "notes_on_the_results": {"notes": ["The conductivity would be 71% higher without four-phonon scattering, and 4% lower in the relaxation-time approximation. The rise without four-phonon scattering is more than those collisions' share suggests, partly since it rests on modes with little other scattering, which are sampled coarsely.", "Our own correction for the longest sound waves, which phono3py's mesh samples poorly, gives 5% of the conductivity.", "A separate calculation of its harmonic spectrum, by frozen waves, found no imaginary mode at its own wavevectors."]}, "run_times": {"this_property": ["Drawing of randomly displaced supercells: 1 s on 4 vCPUs (Intel Xeon).", "r²SCAN single point, 76 runs: from 12 s (16 atoms, 5×5×5 k-mesh) to 2.3 min (32 atoms, 112 k-points) on 16 vCPUs, summing to 58 min.", "phono3py and FourPhonon, phonon Boltzmann transport with three-phonon scattering and randomly sampled four-phonon processes, after a fit of force constants to given forces (4 atoms, 3,375 three-phonon q-points): 1.7 min on 16 vCPUs (AMD EPYC).", "Together these used 16 vCPU-hours."]}}